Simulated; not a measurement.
{"formula": "Ca2ScTaO6", "space_group": "P2_1/c", "property": "dielectric response", "method": {"name": "r²SCAN perturbation theory, at 0 K", "program": "dft", "known_error": "In our tests against measurements, in r²SCAN, electronic permittivities under 5, in transition metals' compounds, were typically 10% off (4 crystals), and static ones from 20 to 40 were 16% off (20, mostly measured at room temperature)."}, "notes": ["The indices and the reflectance, at normal incidence, hold well below the gap and above the vibrations, and the polarisability is by Clausius and Mossotti's relation. A single permittivity is a mean over directions, and the single index and the reflectance follow from the mean electronic permittivity. The principal indices are listed lowest first, and the birefringence is their spread.", "Tensors have x along a and y in the plane of a and b, and a Born tensor is that of the atom at its site's listed position, with a row for each direction of the field. An element's sites are numbered in the structure's order.", "The listed frequencies are harmonic, at Γ and transverse, with each degenerate set given once. Stability away from Γ wasn't calculated.", "The values leave out spin–orbit coupling.", "The remaining notes are on the crystal's structure and ground state.", "In a wide-gap oxide of Ti, V, Nb, Ta, Mo or W, the gap in r²SCAN is typically 0 to 15% below the measured edge of absorption, by our tests."], "values": {"static_permittivity": 30.0, "electronic_permittivity": 4.3, "ionic_permittivity": 25.7, "refractive_index": 2.07, "principal_refractive_indices": [2.063, 2.077, 2.081], "birefringence": 0.018, "reflectance_below_the_gap": 0.122, "electronic_polarisability_Å3_per_formula_unit": 15.2, "static_permittivity_tensor": [[27.6, 0, 0.2], [0, 27.3, 0], [0.2, 0, 35.3]], "electronic_permittivity_tensor": [[4.3, 0, -0.02], [0, 4.33, 0], [-0.02, 0, 4.27]], "born_charges_e": [{"site": "Ca", "mean": 2.41, "tensor": [[2.46, -0.12, -0.06], [-0.17, 2.41, 0.04], [0.03, 0.1, 2.36]]}, {"site": "Sc", "mean": 4.54, "tensor": [[4.47, -0.4, 0.55], [0.3, 4.62, 0.08], [-0.45, 0.22, 4.51]]}, {"site": "Ta", "mean": 6.72, "tensor": [[6.72, -0.4, -0.53], [0.17, 6.75, -0.09], [0.3, -0.19, 6.7]]}, {"site": "O1", "mean": -2.68, "tensor": [[-2.01, -0.02, -0.28], [-0.13, -1.76, 0.12], [-0.29, 0.13, -4.28]]}, {"site": "O2", "mean": -2.67, "tensor": [[-3.23, 1.2, 0.17], [1.24, -2.96, -0.08], [0.18, -0.04, -1.84]]}, {"site": "O3", "mean": -2.68, "tensor": [[-2.82, -1.21, 0.16], [-1.24, -3.38, 0.3], [0.16, 0.28, -1.85]]}], "infrared_active_frequencies_cm-1": [94, 104, 134, 140, 145, 163, 175, 194, 210, 212, 224, 226, 231, 260, 277, 279, 288, 291, 301, 327, 348, 354, 362, 375, 424, 425, 477, 514, 529, 530, 540, 548, 553], "permittivity_that_each_adds": [0.09, 1.05, 0.07, 4.08, 0.4, 0.56, 0.27, 1.43, 1.92, 0.01, 4.02, 1.05, 3.39, 0.98, 0.15, 0.02, 0.34, 2.03, 0.24, 0.12, 0.1, 0.92, 0.97, 0.02, 0.01, 0.02, 0.0, 0.04, 0.09, 0.46, 0.47, 0.0, 0.4], "other_optical_frequencies_cm-1": [147, 176, 182, 183, 197, 212, 225, 242, 261, 281, 326, 327, 371, 397, 446, 448, 454, 481, 574, 578, 583, 733, 797, 812], "highest_polar_longitudinal_frequency_cm-1": 746}, "structure": {"cell": {"a": 5.487, "b": 5.655, "c": 9.586, "beta": 124.97}, "sites": [["Ca", "4e", 0.2612, 0.0507, 0.7486], ["Sc", "2a", 0, 0, 0], ["Ta", "2d", 0.5, 0, 0.5], ["O", "4e", 0.1598, 0.0337, 0.2573], ["O", "4e", 0.2576, 0.6964, 0.0492], ["O", "4e", 0.3601, 0.2108, 0.0536]], "relaxed_in": "r²SCAN", "starting_structure": "a calculated one from the Materials Project"}, "ground_state": {"method": "r²SCAN", "program": "dft", "energy_above_hull_meV_per_atom": 0, "magnetic_order": "none"}, "notes_on_the_results": {"notes": ["Of the 25.7 that the ions add to the mean permittivity, 4.08 comes from the vibration at 140 cm⁻¹ (kinetic energy 50% Ca and 42% O), 4.02 from that at 224 cm⁻¹ (46% O, 30% Ta and 20% Sc) and 3.39 from that at 231 cm⁻¹ (45% O, 25% Ta and 24% Sc). The lowest vibration that adds 0.1 or more is at 104 cm⁻¹ (69% Ta and 18% O), and adds 1.05. The polar vibrations' mean frequency, weighted by what each adds and taken over inverse squares, is 195 cm⁻¹.", "The lowest optical vibration's kinetic energy is 66% Ta, 18% O and 13% Ca, and the highest one's 100% O.", "The structure's symmetry forbids piezoelectricity."]}, "run_times": {"this_property": ["r²SCAN DFPT Γ-point phonons, permittivity and Born charges with their ground state (20 atoms, 36 k-points, further k-points of its own for the field's response): 1.7 min on 16 vCPUs (Intel Xeon)."]}}